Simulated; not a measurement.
{"formula": "LiGaSe2", "space_group": "Pna2_1", "property": "the gap in a hybrid made for molecules, with unscreened exchange at long range", "method": {"name": "a long-range corrected hybrid, starting from the crystal as relaxed in r²SCAN", "program": "dft", "settings": {"hybrid": "CAM-B3LYP"}, "run_in": "CAM-B3LYP", "as_run": ["The DFT code calculated the crystal as relaxed in r²SCAN, with no atom moved, in CAM-B3LYP, which has 19% exact exchange at short range and 65% at long range, with parameters fitted to molecules."], "in_general": "CAM-B3LYP (Yanai et al., 2004) and LC-ωPBE (Vydrov and Scuseria, 2006) lack a crystal's screening. Spin–orbit coupling and zero-point motion are left out. Allowing for those, in our tests CAM-B3LYP's gaps were 1 to 3 eV too wide in semiconductors and main-group oxides, and LC-ωPBE's 4 to 5, reaching 5 and 7 with partly filled d shells. CAM-B3LYP was within about 1 eV in alkali halides and alkaline-earth fluorides. The DFT code gives the levels and the moments. Our own scripts find the band edges, taking levels between the k-mesh's points from a like hybrid of shorter range."}, "notes": ["The DFT code calculated the crystal as relaxed in r²SCAN, with no atom moved, in CAM-B3LYP, which has 19% exact exchange at short range and 65% at long range, with parameters fitted to molecules."], "structure": {"cell": {"a": 6.878, "b": 8.278, "c": 6.591}, "sites": [["Li", "4a", 0.0875, 0.1218, 0], ["Ga", "4a", 0.0729, 0.626, 0.0032], ["Se", "4a", 0.0662, 0.6184, 0.3704], ["Se", "4a", 0.0937, 0.1346, 0.3871]], "relaxed_in": "r²SCAN", "starting_structure": "a measured one from the Crystallography Open Database"}, "values": {"band_gap_by_CAM-B3LYP_in_eV": 5.75}, "notes_on_the_results": {"notes": ["Band gap (CAM-B3LYP): 5.75 eV, direct, at Γ. r²SCAN's own gap is 2.73 eV, and direct."]}, "run_times": {"this_calculation": ["CAM-B3LYP single point (16 atoms, 36 k-points): 85 s on 16 vCPUs (AMD EPYC).", "The DFT code, double-range-separated hybrid single point with band energies (16 atoms, 36 k-points, bands at 5 k-points): 2.0 min on 16 vCPUs (AMD EPYC).", "Together these used 55 vCPU-minutes."]}}